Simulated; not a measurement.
{"material": "amorphous SiO₂/largely crystalline HfO₂ with an oxide layer of 50% Al and 50% Ca, at 3.6×10¹⁴ cations/cm²", "family": "thinner and thicker dipole layers between amorphous silica and largely crystalline hafnia", "design": {"dopant": "Al", "codopant": "Ca", "share": 50, "cations": 4}, "added_cations_1e14_per_cm2": {"Al": 1.81, "Ca": 1.81}, "method": "Learned potentials made this structure. NEP89 quenched the two films, and PET-MAD relaxed them, and then, with every mass set to 25 u, melted the middle of the stack at 5000 K, held it at 3200 K for 4.5 ps, cooled it to 1400 K in 9 ps and then to 100 K, and relaxed it. r²SCAN at 500 eV (PAW, Γ point, dipole correction) then relaxed it for up to 12 steps, towards 0.12 eV/Å. Atoms tagged 0 stayed where the potentials put them, and those tagged 2 moved as one body. The undoped stacks' and crystalline oxides' values were calculated beforehand in the DFT code, with the same PAW files. A threshold shift is the vacuum step of a blank, which is the same stack with a layer of HfO₂, less this stack's. The blank's layer has as many cations as this one. What HSE06 adds to the blank is taken from a blank with eight. No cell was tested for whether bonds still join the silica to the hafnia.", "check_against_measurements": "At this dose the method failed its check. With La, Al and Y, mean shifts from the blank were 0.165 V off, where predicting no shift gives 0.166, though the three came out in the measured order. From the stack with no layer, which wasn't the check's zero, they were 0.05 V off. The measured values were interpolated or scaled from other doses, and the other elements and quantities are unchecked at this one. Measured with Al alone, in other stacks: +40 mV for each 10¹⁴/cm² (Suarez-Segovia et al., IEEE Electron Device Letters), and +0.12 V for 0.56 nm of its oxide (Zheng et al., IEEE Transactions on Electron Devices, 2022). No measured shift was compared for Ca.", "limits": "There is no silicon channel, gate metal or fixed charge, and the layer was put at the interface by hand. The potentials have no explicit long-range electrostatics. PET-MAD's energies favour large dipoles more than r²SCAN's do, so it probably exaggerates differences between layers. The slab's free faces can set its gap. The melt's height is fixed by an assumed volume for each oxide, which the added thickness mostly repeats.", "note": "This is one small glass. Its step scatters from glass to glass by 0.6 to 1.2 V, depending on the layer, so only the mean of many is a prediction. A state's shares are as the DFT code divides it among the atoms, and another division would give other shares.", "zero_of_the_shifts": "The blank only adds HfO₂ to HfO₂, which should shift nothing, yet its vacuum step lies 0.21 ± 0.05 V from that of the stack with no layer, for an unknown cause. So the zero of these shifts is unsure by about that much, and those from the blank were mostly more negative than the measured ones.", "threshold_shift_of_all_cells_V": {"mean": -0.305, "standard_error": 0.076, "cells": 128, "mean_from_the_stack_with_no_layer": -0.091}, "r2SCAN": {"vacuum_step_hafnia_less_silica_eV": -0.145, "slab_gap_eV": 4.098, "highest_filled_state_shares": {"O": 0.94, "Si": 0.0, "Hf": 0.06, "Ca": 0.0, "Al": 0.0}, "lowest_empty_state_shares": {"O": 0.66, "Si": 0.3, "Hf": 0.01, "Ca": 0.02, "Al": 0.0}, "threshold_shift_V": -1.043, "largest_force_left_eV_per_angstrom": 0.109, "dopants": {"Al": {"effective_coordination_number": 3.93, "oxygen_bond_angstrom": 1.76, "share_of_its_oxygens_on_Si": 0.71, "share_of_its_oxygens_on_Hf": 0.14}, "Ca": {"effective_coordination_number": 5.73, "oxygen_bond_angstrom": 2.356, "share_of_its_oxygens_on_Si": 0.67, "share_of_its_oxygens_on_Hf": 0.42}}, "Si_O_Si_bridges": 42, "oxygens_on_one_Si": 12, "O_O_bonds": 0}, "structure_from_the_learned_potentials": {"cell_angstrom": [10.5, 10.5, 28.0], "elements": "O O O O O O Si O O O O O Si Si O O Si O O Si O O Si Si O O O Si O Si Si O O O O O Si O O O Si O O Si Si Si O Si Si Si Si Si O O Si Si O O O O O Si O O Si O O O O O O O Hf O Hf Hf O Hf Hf Hf O Hf O O O O O O O Hf Hf O Hf Hf O O O O Hf O O O Hf O O O O Hf O O O O O Hf O O O Hf Hf Hf O Hf O O O Hf Hf O O O O O O O O O O Hf Hf O O O Hf O Ca O Ca O O Al O O Al", "tags": "110111010000111101000011111101010110011010100010111110011111100110000001211121212222122121212111212211212112111221112111122221221122122221211122111111111", "positions_angstrom": [[10.013, 4.735, 10.472], [3.406, 1.385, 13.626], [5.738, 10.232, 6.52], [9.038, 7.477, 14.212], [5.796, 4.153, 15.354], [5.321, 3.676, 10.243], [6.43, 6.566, 7.748], [1.157, 5.831, 12.267], [1.25, 0.537, 7.633], [0.655, 1.933, 5.512], [3.642, 8.702, 6.958], [6.142, 5.999, 9.27], [4.73, 6.694, 12.951], [4.028, 8.28, 10.621], [10.067, 1.243, 9.286], [5.974, 7.732, 13.274], [0.728, 7.141, 8.149], [2.159, 1.609, 9.771], [9.621, 7.134, 5.602], [8.644, 1.46, 8.487], [10.139, 5.967, 7.906], [3.02, 0.403, 5.84], [7.283, 3.557, 15.493], [2.446, 2.587, 13.063], [7.917, 9.196, 12.346], [8.108, 2.729, 9.432], [9.527, 7.215, 11.615], [1.146, 5.081, 13.751], [0.461, 9.756, 5.407], [6.281, 8.964, 12.312], [0.999, 1.764, 8.669], [3.639, 7.548, 12.026], [2.16, 6.698, 7.496], [0.87, 7.01, 9.796], [5.314, 5.649, 11.855], [4.944, 6.432, 7.033], [1.363, 0.512, 6.016], [3.197, 3.144, 11.728], [0.005, 9.294, 13.116], [7.773, 0.113, 8.261], [4.678, 2.681, 11.316], [8.379, 9.39, 6.09], [7.575, 4.693, 11.068], [7.14, 9.61, 7.148], [4.124, 10.233, 6.897], [3.674, 7.267, 7.669], [5.59, 2.362, 12.662], [10.28, 2.947, 6.497], [0.145, 6.163, 11.02], [9.262, 8.275, 12.814], [3.399, 0.549, 9.827], [6.1, 5.064, 10.58], [9.09, 2.637, 11.846], [0.056, 8.493, 7.553], [9.87, 8.713, 6.101], [4.984, 1.16, 13.65], [1.024, 1.844, 12.928], [3.067, 9.591, 10.451], [4.268, 6.187, 14.365], [1.382, 6.108, 14.969], [10.414, 9.704, 16.911], [9.252, 5.818, 6.55], [8.962, 2.128, 7.035], [5.609, 8.738, 10.848], [8.759, 3.671, 10.66], [9.746, 4.379, 5.906], [3.961, 7.389, 9.264], [6.796, 8.162, 7.811], [7.65, 5.815, 6.955], [4.055, 0.388, 8.391], [0.745, 3.134, 7.813], [4.579, 1.202, 10.688], [5.16, 6.767, 21.063], [8.557, 1.716, 18.944], [5.108, 0.852, 17.05], [8.476, 6.756, 16.017], [5.159, 2.883, 22.536], [7.025, 8.237, 18.381], [3.41, 4.179, 22.166], [1.625, 0.49, 17.185], [1.66, 2.884, 22.538], [6.911, 9.43, 22.164], [10.41, 0.4, 20.778], [6.91, 2.929, 20.582], [10.373, 6.93, 16.86], [5.162, 8.135, 22.534], [5.16, 0.075, 22.588], [3.222, 4.563, 16.743], [3.408, 2.928, 20.581], [1.688, 5.85, 17.058], [3.41, 9.429, 22.164], [8.802, 9.627, 18.974], [6.908, 4.179, 22.166], [10.27, 3.037, 18.533], [6.597, 10.213, 17.728], [1.357, 4.279, 18.297], [3.41, 0.401, 20.774], [1.573, 10.466, 15.161], [8.658, 6.765, 21.064], [10.413, 8.18, 20.577], [1.616, 9.499, 18.615], [5.585, 1.046, 15.101], [10.41, 9.427, 22.165], [1.699, 1.804, 18.937], [3.411, 5.652, 20.777], [3.777, 9.906, 17.314], [8.223, 8.657, 16.69], [1.66, 6.765, 21.062], [7.854, 2.959, 14.136], [8.719, 4.271, 18.572], [8.254, 4.775, 15.959], [8.66, 8.134, 22.535], [8.66, 0.076, 22.593], [6.972, 3.386, 18.567], [5.286, 4.429, 18.168], [3.25, 7.132, 16.839], [10.411, 2.927, 20.584], [8.682, 0.263, 17.38], [10.3, 8.324, 18.468], [3.359, 3.244, 18.34], [7.187, 2.407, 16.751], [5.161, 1.516, 21.063], [3.411, 8.178, 20.579], [1.66, 5.325, 22.589], [5.16, 5.325, 22.591], [4.883, 5.641, 16.26], [1.66, 1.515, 21.066], [8.661, 2.884, 22.539], [6.531, 6.794, 16.763], [5.142, 1.916, 18.834], [8.656, 5.325, 22.592], [6.908, 5.651, 20.776], [1.638, 6.969, 18.872], [6.914, 8.18, 20.578], [1.66, 8.134, 22.533], [6.912, 0.403, 20.776], [1.661, 0.075, 22.591], [3.32, 8.316, 18.467], [10.409, 4.179, 22.168], [3.279, 1.894, 16.896], [5.154, 7.509, 18.932], [8.614, 7.057, 18.926], [8.662, 1.517, 21.067], [10.408, 5.652, 20.778], [7.721, 1.1, 12.774], [9.463, 1.103, 14.172], [0.816, 8.31, 15.108], [2.297, 3.932, 13.922], [10.247, 4.337, 13.907], [9.571, 2.808, 13.587], [5.67, 10.355, 12.891], [10.351, 1.686, 17.047], [0.505, 0.395, 13.844]]}, "structure_after_r2SCAN": {"cell_angstrom": [10.5, 10.5, 28.0], "elements": "O O O O O O Si O O O O O Si Si O O Si O O Si O O Si Si O O O Si O Si Si O O O O O Si O O O Si O O Si Si Si O Si Si Si Si Si O O Si Si O O O O O Si O O Si O O O O O O O Hf O Hf Hf O Hf Hf Hf O Hf O O O O O O O Hf Hf O Hf Hf O O O O Hf O O O Hf O O O O Hf O O O O O Hf O O O Hf Hf Hf O Hf O O O Hf Hf O O O O O O O O O O Hf Hf O O O Hf O Ca O Ca O O Al O O Al", "tags": "110111010000111101000011111101010110011010100010111110011111100110000001211121212222122121212111212211212112111221112111122221221122122221211122111111111", "positions_angstrom": [[9.925, 4.816, 10.421], [3.306, 1.466, 13.521], [5.738, 10.232, 6.52], [8.915, 7.697, 14.113], [5.56, 4.38, 15.254], [5.27, 3.699, 10.186], [6.43, 6.566, 7.748], [1.076, 5.882, 12.217], [1.25, 0.537, 7.633], [0.655, 1.933, 5.512], [3.642, 8.702, 6.958], [6.142, 5.999, 9.27], [4.646, 6.764, 12.891], [3.971, 8.334, 10.575], [10.065, 1.235, 9.276], [5.932, 7.77, 13.165], [0.728, 7.141, 8.149], [2.159, 1.65, 9.752], [9.621, 7.134, 5.602], [8.644, 1.46, 8.487], [10.139, 5.967, 7.906], [3.02, 0.403, 5.84], [7.06, 3.81, 15.359], [2.351, 2.689, 12.979], [7.827, 9.31, 12.205], [8.102, 2.752, 9.395], [9.461, 7.312, 11.535], [1.042, 5.172, 13.713], [0.461, 9.756, 5.407], [6.202, 9.044, 12.247], [0.999, 1.764, 8.669], [3.573, 7.613, 11.962], [2.16, 6.698, 7.496], [0.855, 7.043, 9.781], [5.216, 5.67, 11.83], [4.944, 6.432, 7.033], [1.363, 0.512, 6.016], [3.135, 3.252, 11.662], [-0.092, 9.455, 12.96], [7.773, 0.113, 8.261], [4.601, 2.736, 11.27], [8.379, 9.39, 6.09], [7.501, 4.713, 11.076], [7.14, 9.61, 7.148], [4.124, 10.233, 6.897], [3.674, 7.267, 7.669], [5.511, 2.429, 12.611], [10.28, 2.947, 6.497], [0.072, 6.228, 10.986], [9.178, 8.418, 12.692], [3.371, 0.57, 9.81], [6.032, 5.08, 10.58], [9.012, 2.709, 11.814], [0.056, 8.493, 7.553], [9.87, 8.713, 6.101], [4.879, 1.235, 13.59], [0.948, 1.95, 12.764], [2.979, 9.615, 10.383], [4.084, 6.372, 14.296], [1.196, 6.265, 14.879], [10.125, 9.992, 16.753], [9.252, 5.818, 6.55], [8.962, 2.128, 7.035], [5.529, 8.848, 10.78], [8.699, 3.73, 10.626], [9.746, 4.379, 5.906], [3.961, 7.389, 9.264], [6.796, 8.162, 7.811], [7.65, 5.815, 6.955], [4.055, 0.388, 8.391], [0.745, 3.134, 7.813], [4.526, 1.237, 10.681], [4.854, 7.123, 20.931], [8.27, 2.042, 18.815], [4.818, 1.12, 16.962], [8.231, 7.046, 15.917], [4.854, 3.239, 22.405], [6.726, 8.544, 18.246], [3.104, 4.535, 22.035], [1.331, 0.776, 17.057], [1.354, 3.24, 22.407], [6.606, 9.786, 22.032], [10.104, 0.756, 20.646], [6.604, 3.285, 20.45], [10.124, 7.228, 16.729], [4.857, 8.491, 22.402], [4.854, 0.431, 22.457], [2.963, 4.845, 16.677], [3.102, 3.284, 20.45], [1.42, 6.119, 16.971], [3.104, 9.786, 22.032], [8.526, 9.943, 18.817], [6.602, 4.535, 22.034], [9.97, 3.34, 18.398], [6.306, 10.505, 17.644], [1.06, 4.565, 18.184], [3.104, 0.757, 20.643], [1.394, 10.668, 15.055], [8.352, 7.121, 20.932], [10.108, 8.536, 20.446], [1.331, 9.806, 18.473], [5.449, 1.182, 15.048], [10.105, 9.783, 22.034], [1.408, 2.106, 18.796], [3.106, 6.008, 20.645], [3.511, 10.182, 17.21], [7.905, 8.964, 16.515], [1.354, 7.121, 20.93], [7.667, 3.111, 14.057], [8.438, 4.595, 18.378], [8.015, 5.073, 15.727], [8.355, 8.49, 22.403], [8.354, 0.432, 22.462], [6.72, 3.674, 18.436], [5.038, 4.716, 18.047], [2.969, 7.416, 16.705], [10.105, 3.283, 20.452], [8.39, 0.558, 17.226], [10.023, 8.643, 18.335], [3.057, 3.505, 18.224], [6.981, 2.682, 16.626], [4.856, 1.872, 20.932], [3.106, 8.534, 20.448], [1.354, 5.681, 22.458], [4.854, 5.681, 22.459], [4.661, 5.868, 16.217], [1.354, 1.871, 20.934], [8.356, 3.241, 22.407], [6.285, 7.048, 16.68], [4.844, 2.216, 18.709], [8.351, 5.681, 22.461], [6.603, 6.007, 20.645], [1.356, 7.28, 18.75], [6.608, 8.536, 20.447], [1.354, 8.49, 22.401], [6.607, 0.759, 20.644], [1.355, 0.431, 22.46], [3.033, 8.598, 18.337], [10.103, 4.535, 22.036], [3.0, 2.172, 16.758], [4.858, 7.802, 18.8], [8.331, 7.386, 18.771], [8.356, 1.873, 20.935], [10.102, 6.008, 20.647], [7.604, 1.194, 12.716], [9.342, 1.254, 14.086], [0.676, 8.513, 15.022], [2.196, 4.019, 13.87], [10.148, 4.425, 13.878], [9.377, 2.96, 13.564], [5.575, 10.405, 12.877], [10.072, 1.983, 16.906], [0.375, 0.559, 13.698]]}, "run_times": ["melt and quench of 2 cells with the learned potential PET-MAD, 64 runs (153 atoms): 3,004 to 7,152 s each on 4 vCPUs (AMD EPYC).", "r²SCAN relaxation, 128 runs (153 atoms): 80 to 699 s each on 16 vCPUs (AMD EPYC, Intel Xeon).", "HSE06 single point, 4 runs (153 atoms): 375 to 753 s each on 16 vCPUs (AMD EPYC, Intel Xeon)."]}